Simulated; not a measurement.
{"material": "amorphous Sn₅₉Zn₄₁ oxide", "nominal_atomic_percent": {"O": 61.39, "Sn": 22.78, "Zn": 15.83}, "how_its_cells_were_made": "The learned potential PET-MAD-S 1.6 cooled 6 melts of about 101 atoms (starting temperature 3300 to 3700 K) at 73 to 240 K/ps, with its pressure corrected to DFT's, to 45% of their starting temperature, and then to 300 K in a few ps. VASP, in r²SCAN+rVV10 without spin, then relaxed each glass's atoms and volume at 0 K. Springs kept the hot anions from pairing. So fast a quench leaves more disorder than a real glass has, and the composition may really crystallise or unmix.", "cell": "Number 3 of 6. One cell's values scatter about the glass's.", "atoms_in_the_cell": {"O": 62, "Sn": 23, "Zn": 16}, "structure": {"method": "A learned potential's quench, last relaxed in r²SCAN+rVV10 by our DFT code.", "cubic_cell_side_angstrom": 10.712, "positions_angstrom": {"O": [[7.67, 8.33, 9.88], [7.23, 0.16, 9.43], [8.55, 4.5, 7.19], [4.71, 0.8, 4.29], [2.1, 1.36, 9.74], [10.22, 0.61, 9.99], [5.83, 9.1, 3.53], [7.14, 1.6, 3.53], [2.01, 9.44, 8.94], [0.84, 6.8, 1.77], [2.34, 6.66, 10.07], [1.84, 1.68, 7.01], [0.1, 3.99, 5.58], [5.81, 5.37, 10.26], [6.85, 5.03, 1.95], [8.58, 5.93, 9.49], [2.65, 4.68, 5.83], [7.99, 3.2, 9.6], [5.59, 2.26, 9.03], [1.61, 6.77, 4.48], [8.42, 1.78, 1.22], [2.76, 7.42, 7.27], [3.95, 8.93, 0.94], [10.18, 10.24, 7.33], [6.19, 7.66, 1.21], [7.42, 10.19, 6.55], [1.38, 9.39, 1.16], [7.15, 4.02, 4.54], [0.26, 9.56, 4.21], [7.03, 2.28, 6.56], [4.55, 0.29, 7.17], [5.92, 2.72, 1.31], [8.34, 9.26, 4.31], [6.15, 10.65, 1.21], [4.46, 3.8, 3.3], [5.9, 5.16, 7.13], [3.3, 3.59, 0.42], [3.23, 0.74, 1.68], [9.05, 9.59, 1.52], [0.07, 3.96, 0.05], [10.35, 8.12, 9.69], [9.2, 6.14, 4.7], [4.35, 2.65, 6.05], [3.79, 6.07, 1.94], [2.51, 9.8, 6.18], [1.6, 4.11, 2.89], [9.65, 3.75, 2.79], [1.97, 1.39, 4.2], [0.69, 1.51, 2.06], [4.46, 10.44, 9.65], [4.21, 6.62, 4.44], [4.82, 8.52, 6.17], [7.5, 7.39, 6.94], [10.45, 7.38, 7.1], [9.01, 6.65, 1.65], [9.68, 1.53, 4.96], [6.83, 6.96, 4.4], [2.95, 3.93, 8.4], [0.64, 5.25, 8.4], [2.99, 9.28, 3.45], [10.47, 2.68, 8.03], [5.03, 8.07, 8.98]], "Sn": [[2.97, 8.06, 5.19], [6.89, 1.77, 10.61], [5.75, 2.55, 4.67], [4.93, 4.46, 1.27], [2.7, 10.42, 10.67], [6.63, 8.74, 5.39], [3.79, 9.22, 7.84], [9.64, 4.24, 9.08], [2.55, 7.48, 1.19], [7.59, 5.64, 5.74], [3.21, 0.96, 5.7], [5.82, 9.13, 10.54], [1.2, 7.4, 8.54], [7.45, 6.34, 0.45], [0.61, 0.77, 8.37], [1.38, 3.7, 7.07], [4.63, 10.35, 2.65], [9.62, 10.34, 5.43], [6.39, 0.78, 7.67], [7.79, 3.28, 2.58], [2.93, 5.18, 3.9], [8.87, 7.64, 8.36], [1.37, 10.57, 2.96]], "Zn": [[7.87, 10.66, 2.54], [3.7, 2.45, 9.42], [2.43, 2.59, 1.96], [10.26, 8.14, 1.1], [8.96, 9.99, 10.37], [9.1, 2.9, 6.14], [5.48, 6.33, 8.58], [5.45, 7.17, 2.99], [4.18, 4.42, 6.9], [10.28, 2.05, 0.61], [10.66, 5.1, 1.9], [1.94, 4.67, 10.07], [8.65, 7.44, 3.4], [0.15, 6.08, 5.51], [0.3, 2.75, 3.92], [6.82, 3.7, 8.1]]}}, "density": {"method": "The volume that VASP's r²SCAN+rVV10 gave after the learned potential's quench.", "known_error": "It was 4% from the measured density (root mean square) in 45 oxide glasses and dense films.", "g_per_cm3": 6.44}, "thermal_conductivity": {"method": "Calculated by the harmonic theory of Allen and Feldman, in r²SCAN+rVV10 without spin, by our plane-wave PAW DFT code. That relaxed the cell's atoms again at its volume, to 0.003 eV/Å, and found its force constants by perturbation theory, at 500 eV and Γ. They were interpolated to 4×4×4 wavevectors, with the long-ranged forces of the Born charges. A mode's diffusivity sums its couplings to the others by the heat flux, and we gave that sum's delta function a Gaussian's standard deviation of 1 meV, which is four spacings of the lower half of the modes. The modes have Bose–Einstein statistics, and the structure is frozen at every temperature. Anharmonicity, the long free paths of sound waves, any electrons' heat and a film's interfaces are left out.", "known_error": "It usually reads low, and it failed its check on films. For about 55 bulk oxide glasses at room temperature, it gave a median 0.8 of the measured value, and 0.65 to 1.1 for eight in ten. About a quarter of those were measured as diffusivities, which we multiplied by our own heat capacities. For 19 oxide and nitride films the median was 0.8 too, but that range was 0.5 to 1.6, and it predicted the changes between one laboratory's films no better than assuming none. In–Zn and In–Ga–Zn oxides read 0.45 to 0.75, and no oxide of Hf or Zr could be checked. Other temperatures are nearly unchecked, and the cold values can be much lower still, as Si₃N₄'s was at 100 K.", "at_300_k_w_per_m_k": 0.841, "along_x_y_and_z_at_300_k_w_per_m_k": [0.858, 0.78, 0.885], "by_temperature_w_per_m_k": {"100 K": 0.471, "150 K": 0.621, "200 K": 0.723, "250 K": 0.792, "300 K": 0.841, "400 K": 0.9, "500 K": 0.932, "600 K": 0.951}}, "dielectric_response": {"method": "Perturbation theory in r²SCAN+rVV10 by our DFT code, on a shifted 2×2×2 mesh, with the ions' part from the harmonic modes at Γ. One soft mode can dominate that part in a cell.", "known_error": "These weren't themselves checked against measurements. In 356 oxide cells both constants were a median 2% above those of a method in VASP, whose static constant erred by about 25% against measured oxides. That one was 1.6 to 1.8 times too high for five of nine films with much La or Zr, and only 0.4 to 0.6 of the four highest measured constants, those of Nb₂O₅, SrTa₂O₆, LaLuO₃ and a bismuth borate.", "electronic_dielectric_constant": 4.39, "static_dielectric_constant": 17.5, "mean_born_charges_e": {"O": -2.08, "Sn": 4.04, "Zn": 2.26}}, "notes_on_the_results": {"remarks": ["1 of the 6 melts showed Bragg peaks at first, and ended amorphous only when cooled again, faster."]}, "run_times": ["r²SCAN+rVV10 relaxation, perturbation theory with a field and Allen–Feldman sums in our DFT code (101 atoms): 620 s on 16 vCPUs (AMD EPYC)."]}